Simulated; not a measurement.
{"formula": "Ta5GaP2", "space_group": "I4/mcm", "property": "electric field gradients and quadrupole couplings", "method": {"name": "r²SCAN", "program": "dft", "known_error": "In our tests on 74 crystals, 83 quadrupole couplings of various elements lay typically 10% from the measured ones, and within 25% four times in five, though small ones can be far off."}, "notes": ["The gradients are for atoms at rest. Vzz is the tensor's principal value of largest size. A coupling is the size of eQVzz/h, for the isotope's tabulated quadrupole moment Q (Stone, IAEA, INDC(NDS)-0833, 2021). A site's number counts its element's sites in the structure's order.", "Spin–orbit coupling is left out, which can move the gradients at and beside Ta. In our tests it moved some heavy elements' by next to nothing, and Bi's in Bi₂Se₃ by over half."], "caution": "Some of these results are doubtful; see the notes after them.", "values": {"sites": {"Ta1": {"Vzz_1e21_V_per_m2": -8.37, "asymmetry": 0.0, "isotope": "181Ta", "quadrupole_coupling_size_MHz": 641, "highest_NQR_line_MHz": 137}, "Ta2": {"Vzz_1e21_V_per_m2": 9.03, "asymmetry": 0.09, "isotope": "181Ta", "quadrupole_coupling_size_MHz": 692, "highest_NQR_line_MHz": 148}, "Ga": {"Vzz_1e21_V_per_m2": 2.06, "asymmetry": 0.0, "Vzz_axis": "along c (towards a neighbouring Ta)", "isotope": "69Ga", "quadrupole_coupling_size_MHz": 8.53, "highest_NQR_line_MHz": 4.26}, "P": {"Vzz_1e21_V_per_m2": 1.79, "asymmetry": 0.17}}}, "structure": {"cell": {"a": 6.584, "c": 11.579}, "sites": [["Ta", "4c", 0, 0, 0], ["Ta", "16l", 0.1562, 0.6562, 0.1455], ["Ga", "4a", 0, 0, 0.25], ["P", "8h", 0.36, 0.86, 0]], "relaxed_in": "r²SCAN", "starting_structure": "a guess, made by putting other elements into another crystal's structure, and relaxing or resizing it with learned potentials"}, "ground_state": {"method": "r²SCAN", "program": "dft", "energy_above_hull_meV_per_atom": 13, "magnetic_order": "none"}, "notes_on_the_results": {"notes": ["By Löwdin's projections, Ga's p orbital along the axis of Vzz holds 0.92 electrons, and the two across it 0.94 each on average. These counts move charge from anions to cations, so they compare only between sites with like neighbours, and to about 0.03 electron. In our tests an imbalance of under 0.2 electron followed the gradient poorly.", "At Ta1, Ta2 and P, a coarser mesh of k-points may change the gradient by up to a quarter, or by 0.04 × 10²¹ V/m² where it is small."]}, "run_times": {"this_property": ["r²SCAN single point with electric field gradients, 2 runs (16 atoms): 9 s (432 k-points) and 11 s (800 k-points) on 16 vCPUs (AMD EPYC).", "r²SCAN single point (16 atoms, 432 k-points): 13 s on 16 vCPUs (AMD EPYC).", "Together these used 8.8 vCPU-minutes."]}}